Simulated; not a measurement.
{"formula": "Ti2NiAl3", "space_group": "P6_3/mmc", "property": "orbital make-up of the electronic states", "method": {"name": "r²SCAN, with Löwdin's projections of the states", "program": "our DFT code", "known_error": "In our tests on 61 crystals, our DFT code and VASP agreed within 0.05 eV on a centre and 1 point on a share nine times in ten, but another choice of orbitals often changes a share by 10 to 60% of itself, and typically moves a centre by 0.1 eV, or by 0.3 for an early metal's d and 0.7 for a metal's p."}, "notes": ["Our DFT code projects the states on free atoms' orbitals, made orthogonal by Löwdin's method, and our own script averages over energy, so counts and shares are approximate.", "A shell's centre is the mean energy of the middle 80% of its filled states, over all its element's atoms, and its marks are the means around their 10% and 90% points. Its count includes its share of the bonds, so a formally empty shell has one too.", "Energies are from the Fermi level, and states are counted down to −12 eV, or −17 for Ti 3d and Al 3p. A shell may have gaps between its marks, so its centre is a mean and needn't be a level. Weight in a distant band can pull a mark far out, and the centre too.", "Densities of states are of both spins, and are converged to about 5%, except beside narrow peaks and in dips. Those at the Fermi level are averaged over about 0.1 eV, so beside a steep edge they take in its tail.", "The rest of the states lies in shells that aren't named, such as most elements' outer s, or in no orbital, as between the atoms. Most metals' empty p shells aren't projected on, so their neighbours' counts and shares take in part of that weight.", "The remaining notes are on the crystal's structure and ground state.", "r²SCAN can give a metal moments that are too large, or that the real one lacks, and can choose the wrong order."], "structure": {"cell": {"a": 5.121, "c": 7.831}, "sites": [["Ti", "4f", "1/3", "2/3", 0.0658], ["Ni", "2a", 0, 0, 0], ["Al", "6h", 0.8325, 0.665, 0.25]], "relaxed_in": "r²SCAN", "starting_structure": "a calculated one from the Materials Project"}, "values": {"filled_shells": {"Ti 3d": {"electrons_per_atom": 2.9, "centre_eV": -1.54, "lower_mark_eV": -4.0, "upper_mark_eV": -0.4}, "Ni 3d": {"electrons_per_atom": 8.9, "centre_eV": -2.3, "lower_mark_eV": -3.4, "upper_mark_eV": -1.1}, "Al 3p": {"electrons_per_atom": 2.5, "centre_eV": -3.55, "lower_mark_eV": -7.4, "upper_mark_eV": -1.0}}, "states_at_the_fermi_level_per_eV_per_atom": 0.55, "mean_states_per_eV_per_atom_in_ranges_from_the_fermi_level": {"−1.5 to 0 eV": 0.73, "−0.3 to 0 eV": 0.43, "0 to 0.3 eV": 0.64, "0 to 1.5 eV": 0.65}, "shares_at_the_fermi_level_percent": {"Ti 3d": 61, "Ni 3d": 15, "Al 3p": 12, "the rest": 11}, "states_at_the_fermi_level_per_eV_per_atom_of_its_element": {"Ti 3d": 1.0, "Ni 3d": 0.51, "Al 3p": 0.14}}, "ground_state": {"method": "r²SCAN", "program": "our DFT code", "energy_above_hull_meV_per_atom": 0, "magnetic_order": "ferromagnetic"}, "notes_on_the_results": {"notes": ["Within 1.5 eV of the Fermi level the density of states, per eV and atom and averaged over about 0.1 eV, is highest (1.05) at the lower end of that range. Within 1.5 eV of the Fermi level it is lowest (0.40) at −0.30 eV."]}, "run_times": {"this_property": ["Our DFT code, r²SCAN single point with density of states (12 atoms, 320 k-points, 2,025-point k-mesh for the density of states, spin-polarised): 25 s on 16 vCPUs (AMD EPYC)."]}}